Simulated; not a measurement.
{"formula": "AgAu4Zn2", "space_group": "I4/mmm", "property": "electric field gradients and quadrupole couplings", "method": {"name": "r²SCAN", "program": "dft", "known_error": "These runs use's own PAW data, which differ from the ground state's."}, "notes": ["The gradients are for atoms at rest. Vzz is the tensor's principal value of largest size. A coupling is the size of eQVzz/h, for the isotope's tabulated quadrupole moment Q (Stone, IAEA, INDC(NDS)-0833, 2021).", "Spin–orbit coupling is left out, which can move the gradients at and beside Au. In our tests it moved some heavy elements' by next to nothing, and Bi's in Bi₂Se₃ by over half."], "caution": "Some of these results are doubtful; see the notes after them.", "values": {"sites": {"Ag": {"Vzz_1e21_V_per_m2": -6.07, "asymmetry": 0.0}, "Au": {"Vzz_1e21_V_per_m2": 19.5, "asymmetry": 0.62, "Vzz_axis": "at 51° to its shortest bond (to Zn)", "isotope": "197Au", "quadrupole_coupling_size_MHz": 258, "highest_NQR_line_MHz": 137}, "Zn": {"Vzz_1e21_V_per_m2": 4.07, "asymmetry": 0.17, "isotope": "67Zn", "quadrupole_coupling_size_MHz": 12.0, "highest_NQR_line_MHz": 3.58}}}, "structure": {"cell": {"a": 5.638, "c": 7.841}, "sites": [["Ag", "2a", 0, 0, 0], ["Au", "8f", 0.25, 0.25, 0.25], ["Zn", "4c", 0, 0.5, 0]], "relaxed_in": "r²SCAN", "starting_structure": "a calculated one from the Alexandria database"}, "ground_state": {"method": "r²SCAN", "program": "dft", "energy_above_hull_meV_per_atom": 61, "magnetic_order": "none"}, "notes_on_the_results": {"notes": ["By Löwdin's projections in the DFT code, Au's d orbitals hold 9.78 electrons, and dxy + dx²−y² − (dxz + dyz)/2 − dz² is −0.03, with z along the axis of Vzz. These counts move charge from anions to cations, so they compare only between sites with like neighbours, and to about 0.03 electron. A positive imbalance makes Vzz more positive, but uneven p orbitals, which aren't counted, often outweigh it.", "The gradient at Au is less sure than the known error says. Those of linear gold(I) were 11 to 38% too small, and those of square-planar gold(III) up to 1.9 mm/s off, most of all where the measured one is near zero.", "At Ag and Zn, a coarser mesh of k-points may change the gradient by up to a quarter, or by 0.04 × 10²¹ V/m² where it is small."]}, "run_times": {"this_property": ["r²SCAN single point with electric field gradients (7 atoms, 15×15×15 k-mesh): 3.0 min on 4 vCPUs (Intel Xeon).", "r²SCAN single point with electric field gradients on a coarser k-mesh as a check (7 atoms, 1,536 k-points): 48 s on 4 vCPUs (Intel Xeon).", "r²SCAN single point (7 atoms, 9×9×9 k-mesh): 17 s on 4 vCPUs (AMD EPYC).", "Together these used 16 vCPU-minutes."]}}